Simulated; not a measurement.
{"series": "N as an interstitial at the grain boundaries of NiSi2 (fluorite)", "what_changes": "the boundary", "about": "These values are gathered from the members' own records, and the series may have further members that aren't given here. A pair of members is compared in the methods that have both. The methods disagree on it if two put it in opposite orders, each by more than any stated margin, and it's otherwise too close to tell if one is within that margin. Signs are counted likewise. A percentage is null where the mean size is within the margin. Agreement between methods doesn't show that they're right.", "quantities": [{"quantity": "segregation energy, in eV: the guest's lowest form at the boundary less its lowest in the bulk, so negative where it's bound", "methods_and_checks": ["r²SCAN relaxations, from a learned potential's search, with the other methods as single points on those structures, scaled to their own lattices. They're at 0 K, with one guest in a small periodic cell. A guest is kept to its named sort of site, in the bulk too, though it may prefer another. In our tests on 6 cases in conducting compounds, twice the area moved the lowest segregation energy by 0.03 eV on average (3% of the mean size, and at most 0.05 eV), and the change in the work of separation by 0.02 eV on average (2% of the mean size, and at most 0.03 eV). Harder searches on other potentials found a form over 0.05 eV lower, in the bulk or at the boundary, in 1 of 20 random cases, and on the faces in 1 of 20. The wider cells were of NiAl, RuAl and TiN, the searches were in those, ZrN and TaN, and neither had a silicide or an antisite. An added guest in a conducting compound has many forms. Too few measurements could be compared to pass or fail our segregation energies in conducting compounds. Against the only one, a loosely measured free energy in NiAl, r²SCAN bound the guest too strongly, by 438% of the measured size."], "members": [{"member": "Σ3 (111)[1-10] symmetric tilt boundary", "r²SCAN": -1.03, "PBEsol": -1.23, "RPBE": -0.97}, {"member": "Σ11 (113)[1-10] symmetric tilt boundary", "note": "A form that counts at the boundary moves three or more of the host's atoms by over 0.6 Å in this narrow cell, so its energy may depend on the coverage. ", "r²SCAN": -1.83, "PBEsol": -1.7, "RPBE": -1.65}, {"member": "Σ5 (310)[001] symmetric tilt boundary", "r²SCAN": -1.97, "PBEsol": -1.76, "RPBE": -1.78}, {"member": "Σ5 (210)[001] symmetric tilt boundary", "r²SCAN": -2.69, "PBEsol": -2.44, "RPBE": -2.26}], "agreement": {"margin": 0.05, "all methods": {"on_each_member's_sign": {"agree": 4, "disagree": 0}, "on_each_pair's_order": {"agree": 6, "disagree": 0}}, "PBEsol against r²SCAN": {"on_each_member's_sign": {"agree": 4, "disagree": 0}, "on_each_pair's_order": {"agree": 6, "disagree": 0}, "mean_difference": 0.0975, "mean_absolute_difference_as_percent_of_the_mean_size": 10.5, "mean_absolute_difference_in_changes_between_members_as_percent_of_their_mean_size": 27.9}, "RPBE against r²SCAN": {"on_each_member's_sign": {"agree": 4, "disagree": 0}, "on_each_pair's_order": {"agree": 6, "disagree": 0}, "mean_difference": 0.215, "mean_absolute_difference_as_percent_of_the_mean_size": 11.4, "mean_absolute_difference_in_changes_between_members_as_percent_of_their_mean_size": 21.9}}}, {"quantity": "change in the ideal work of separation, in eV for each guest, when the boundary is parted into two free faces, with the guest in its lowest form on or just under either face", "methods_and_checks": ["r²SCAN relaxations, from a learned potential's search, with the other methods as single points on those structures, scaled to their own lattices. They're at 0 K, with one guest in a small periodic cell. A guest is kept to its named sort of site, in the bulk too, though it may prefer another. In our tests on 6 cases in conducting compounds, twice the area moved the lowest segregation energy by 0.03 eV on average (3% of the mean size, and at most 0.05 eV), and the change in the work of separation by 0.02 eV on average (2% of the mean size, and at most 0.03 eV). Harder searches on other potentials found a form over 0.05 eV lower, in the bulk or at the boundary, in 1 of 20 random cases, and on the faces in 1 of 20. The wider cells were of NiAl, RuAl and TiN, the searches were in those, ZrN and TaN, and neither had a silicide or an antisite. An added guest in a conducting compound has many forms. Too few measurements could be compared to pass or fail our changes to cohesion in conducting compounds. r²SCAN had the right sign for 0 of 2 guests that mechanical tests find to strengthen NiAl's boundaries, or for 2 of 2 with the guest left where the cut finds it. No other compound was checked."], "members": [{"member": "Σ3 (111)[1-10] symmetric tilt boundary", "r²SCAN": 0.13, "PBEsol": 0.62, "RPBE": 0.07}, {"member": "Σ11 (113)[1-10] symmetric tilt boundary", "note": "A form that counts at the boundary moves three or more of the host's atoms by over 0.6 Å in this narrow cell, so its energy may depend on the coverage. ", "r²SCAN": -0.54, "PBEsol": -0.62, "RPBE": -0.58}, {"member": "Σ5 (310)[001] symmetric tilt boundary", "note": "A form that counts on the faces moves three or more of the host's atoms by over 0.6 Å in this narrow cell, so its energy may depend on the coverage. So its faces are metastable, and the value of a guest that disturbs them is unsure by up to about 0.9 eV. ", "r²SCAN": -0.8, "PBEsol": -1.01, "RPBE": -0.6}, {"member": "Σ5 (210)[001] symmetric tilt boundary", "r²SCAN": -0.06, "PBEsol": -0.22, "RPBE": -0.29}], "agreement": {"margin": 0.05, "all methods": {"on_each_member's_sign": {"agree": 4, "disagree": 0}, "on_each_pair's_order": {"agree": 5, "disagree": 0, "too_close_to_tell": 1}}, "PBEsol against r²SCAN": {"on_each_member's_sign": {"agree": 4, "disagree": 0}, "on_each_pair's_order": {"agree": 6, "disagree": 0}, "mean_difference": 0.01, "mean_absolute_difference_as_percent_of_the_mean_size": 61.4, "mean_absolute_difference_in_changes_between_members_as_percent_of_their_mean_size": 66.7}, "RPBE against r²SCAN": {"on_each_member's_sign": {"agree": 4, "disagree": 0}, "on_each_pair's_order": {"agree": 5, "disagree": 0, "too_close_to_tell": 1}, "mean_difference": -0.0325, "mean_absolute_difference_as_percent_of_the_mean_size": 34.6, "mean_absolute_difference_in_changes_between_members_as_percent_of_their_mean_size": 40.1}}}]}